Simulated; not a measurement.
{"formula": "Ba3V2O8", "space_group": "R-3m", "property": "the gap in a hybrid whose share of exact exchange follows the crystal's screening", "method": {"name": "a dielectric-dependent hybrid, starting from the crystal as relaxed in r²SCAN", "program": "dft", "run_in": "DD-r²SCANH with spin–orbit coupling", "in_general": "DD-r²SCANH is r²SCAN with a share 1/ε∞ of exact exchange at every range. Elements beyond Ni bring spin–orbit coupling, except beside some lanthanides. Zero-point motion, narrowing wide gaps by up to 1 eV, is omitted. Allowing for both, over 39 solids (Riemelmoser et al., 2026, Nat. Commun. 17, 8323) its mean error was 0.1 eV for gaps under 4.5 eV and 0.4 above. HSE06 rivals it only below 2 eV. The DFT code gives the permittivity and the levels, and our own scripts find the band edges among them.", "caveats": ["This hybrid has no fitted number, but its authors chose r²SCAN as its base by agreement with measured band gaps, and this crystal may have been among those compared."]}, "notes": ["The DFT code calculated the crystal as relaxed in r²SCAN, with no atom moved, in the dielectric-dependent hybrid DD-r²SCANH, which here is r²SCAN with 27.2% exact exchange at every range."], "structure": {"cell": {"a": 5.79, "c": 21.344}, "sites": [["Ba", "3a", 0, 0, 0], ["Ba", "6c", 0, 0, 0.2051], ["V", "6c", 0, 0, 0.4072], ["O", "6c", 0, 0, 0.3276], ["O", "18h", 0.161, 0.839, 0.5657]], "relaxed_in": "r²SCAN", "starting_structure": "a measured one from the Crystallography Open Database"}, "values": {"band_gap_by_DD-r²SCANH_in_eV": 6.65, "excess_of_the_least_direct_gap_over_the_band_gap_by_DD-r²SCANH_in_eV": 0.18, "electronic_permittivity_by_r²SCAN": 3.68}, "notes_on_the_results": {"notes": ["That share is the inverse of the electronic permittivity, which by perturbation theory in r²SCAN is 3.68, the mean of the principal values 3.67, 3.67 and 3.71.", "Band gap in DD-r²SCANH, with spin–orbit coupling: 6.65 eV, indirect, from the zone-boundary point k = (0, 0, 1.5) to the zone-boundary point k = (0.5, 0, 0.5). The least direct gap is 6.83 eV, at the zone-boundary point k = (0.5, 0, 0.5). Without the coupling the band gap is 6.67 eV. Here k is in the reciprocal axes of the conventional cell."]}, "run_times": {"this_calculation": ["r²SCAN DFPT permittivity and Born charges with their ground state (13 atoms, 4×4×4 k-mesh, further k-points of its own for the field's response): 6 s on 16 vCPUs (AMD EPYC).", "r²SCAN-based global hybrid single point with band energies (13 atoms, 25 k-points, bands at 4 k-points): 20 s on 16 vCPUs (AMD EPYC).", "r²SCAN+SOC single point with band energies (13 atoms, 36 k-points, with a search for the band edges over many further k-points): 3 s on one H100 GPU.", "r²SCAN-based global hybrid+SOC single point with band energies (13 atoms, 25 k-points, bands at 2 k-points): 93 s on 16 vCPUs (AMD EPYC).", "Together these used 32 vCPU-minutes and 3 s of an H100."]}}